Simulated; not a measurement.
{"formula": "LaTcRhSi2", "space_group": "I-4m2", "property": "electric field gradients and quadrupole couplings", "method": {"name": "r²SCAN", "program": "dft", "known_error": "In our tests on 74 crystals, 83 quadrupole couplings of various elements lay typically 10% from the measured ones, and within 25% four times in five, though small ones can be far off."}, "notes": ["The gradients are for atoms at rest. Vzz is the tensor's principal value of largest size. A coupling is the size of eQVzz/h, for the isotope's tabulated quadrupole moment Q (Stone, IAEA, INDC(NDS)-0833, 2021)."], "caution": "Some of these results are doubtful; see the notes after them.", "values": {"sites": {"La": {"Vzz_1e21_V_per_m2": -17.6, "asymmetry": 0.0, "Vzz_axis": "along c (towards a neighbouring Si)", "isotope": "139La", "quadrupole_coupling_size_MHz": 87.5, "highest_NQR_line_MHz": 18.7}, "Tc": {"Vzz_1e21_V_per_m2": 7.02, "asymmetry": 0.0, "isotope": "99Tc", "quadrupole_coupling_size_MHz": 21.9, "highest_NQR_line_MHz": 3.65}, "Rh": {"Vzz_1e21_V_per_m2": 5.68, "asymmetry": 0.0}, "Si": {"Vzz_1e21_V_per_m2": 3.13, "asymmetry": 0.86}}}, "structure": {"cell": {"a": 4.249, "c": 10.003}, "sites": [["La", "2a", 0, 0, 0], ["Tc", "2c", 0, 0.5, 0.25], ["Rh", "2d", 0, 0.5, 0.75], ["Si", "4e", 0, 0, 0.3612]], "relaxed_in": "r²SCAN", "starting_structure": "a calculated one from the Open Quantum Materials Database"}, "ground_state": {"method": "r²SCAN", "program": "dft", "energy_above_hull_meV_per_atom": 0, "magnetic_order": "none"}, "notes_on_the_results": {"notes": ["At Tc, Rh and Si, a coarser mesh of k-points may change the gradient by up to a quarter, or by 0.04 × 10²¹ V/m² where it is small.", "Where the asymmetry is near 1, Vzz's sign and axis say little."]}, "run_times": {"this_property": ["r²SCAN single point with electric field gradients, 2 runs (5 atoms): 34 s (2,025 k-points) and 58 s (4,608 k-points) on 4 vCPUs (Intel Xeon)."]}}